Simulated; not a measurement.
{"subject": "Diffusion of one Au adatom at a B step (with a triangular microfacet) of Re(0001)", "series": ["Adatoms at a B step (with a triangular microfacet) of Re(0001), in which the adatom changes", "Au adatoms at a B step (with a triangular microfacet) of metals' close-packed faces, in which the substrate's metal changes"], "substrate": "The cell has Re₁₀₈ and one adatom, in 8.25 × 19.58 Å at 90°, and is 25.1 Å high. It was cut from the hcp crystal (a = 2.752 Å in r²SCAN+rVV10, and r²SCAN+rVV10's c/a of 1.618), with close-packed rows along x, and its lowest 54 atoms are held. The slab is the vicinal (1 0 -1 8) face, whose straight steps have no kinks and lie only four or five rows apart. The clean slab was relaxed in each semilocal method, also from one random shake, which found nothing lower by over 0.02 eV. No other reconstruction was tried, whatever the real face does.", "method": {"r²SCAN+rVV10": "Plane-wave PAW in the DFT code, with a cutoff of 450 eV (the middle of a smooth one), 4 × 2 k-points shifted off Γ, Gaussian smearing of 0.15 eV extrapolated to zero, and a dipole correction. Sites and saddles were run without spin, unless a test of each found a lower magnetic state. Each site and saddle is converged to 0.03 eV/Å on DFT's own forces, and each saddle's DFT curvature along its path is negative or nearly zero, unless a doubt says otherwise. Forces had an SCF tolerance of 1e-6 eV an atom, which is looser than the default. Each energy had the default, and the program's search for lower electronic states.", "PBEsol": "Converged in the same way at its own lattice constant (-0.0%), with a cutoff of 420 eV. Its points began at r²SCAN+rVV10's, and it had no search of its own for other sites or paths.", "RPBE": "Converged in the same way at its own lattice constant (+1.2%), with a cutoff of 420 eV. Its points began at r²SCAN+rVV10's, and it had no search of its own for other sites or paths.", "search": "The learned potential PET-MAD-S v1.6.0, corrected to this case's 45 r²SCAN+rVV10 points, proposed the structures. From 17 unlike places it found 9 sites and traced 8 paths between sites, and 3 exchanges with one surface atom, of which DFT followed the lowest if it came within about 0.6 eV of the hops. Every energy here is DFT's, but which sites a saddle joins, and the stability of each point in other directions, rest on that corrected potential. An exchange that DFT didn't follow can still end far below the adatom's lowest site.", "left_out": "The energies have no zero-point or thermal part, and no spin–orbit coupling. The cell is neutral, and the surface has no defects but those named."}, "known_errors": ["Against 5 measured barriers along steps, r²SCAN+rVV10's median error is 35% (0.27 eV), and against 10 measured Ehrlich–Schwoebel barriers it is 0.15 eV (120% of their mean size), with 0.68 eV the worst. PBEsol's are 39% and 136%, and RPBE's 30% and 98%. Always guessing the median measured value would err by 18% and 0.05 eV (44%), so both miss our marks. It was noticed afterwards that one measured descent probably counts from a trap at the step's brink. Counted so, r²SCAN+rVV10's median error falls to 0.10 eV (85%), which still misses. Real steps have kinks, at which descent can be easier. On flat faces, mostly of metals, r²SCAN+rVV10's barriers have a median error of 26% against 87 measurements, which misses our mark of 20%.", "Against 26 measured adsorption energies of metal atoms, nearly all on metals, r²SCAN+rVV10's median error is 26% (0.53 eV; always guessing the measured median gives 15%), and it binds too strongly in 21. That misses our mark of 10%.", "A harder search from other starts, begun on another potential, was made for 7 random cases of this sort (1 slower one had not ended, and may do worse). It changed none of 27 barriers by over 0.03 eV, and 1 more had a value in only one of the searches. Rearranged structures are only met by chance, and it met one over 0.1 eV below the usual search's lowest in none of those cases.", "In 4 random cases at steps, one more layer with a finer k-mesh and more vacuum changed barriers by a mean of 0.02 eV (4% of their mean size) and at most 0.05 eV, and adsorption energies by a mean of 0.01 eV (1% or less of their mean size) and at most 0.01 eV. It changed one case's Ehrlich–Schwoebel barriers by more, from +0.09 to -0.06 eV by a hop, and from -0.07 to -0.16 by exchange. Wider terraces weren't tried. "], "meanings": "An adsorption energy is from the clean slab and the free atom, and is negative where the atom binds. The terrace's hop runs along the step, between the first and second rows behind the edge's own. A barrier for descending counts from the lowest site at the brink, or from the terrace's if the brink has none. An Ehrlich–Schwoebel barrier is the descent's saddle less that of the terrace's hop. In an exchange the adatom takes the place of an atom of the edge, and pushes it out to the step's foot. Exchange on the terrace and along the foot isn't covered, though on some (100) faces it is the terrace's easier move.", "energies_eV": {"barrier for hopping on the terrace": {"r²SCAN+rVV10": 0.187, "PBEsol": 0.195, "RPBE": 0.146}, "barrier for hopping along the step's foot": {"r²SCAN+rVV10": 0.52, "PBEsol": 0.541, "RPBE": 0.426}, "barrier for descending by a hop": {"r²SCAN+rVV10": 0.087, "PBEsol": 0.141, "RPBE": 0.144}, "Ehrlich–Schwoebel barrier, by a hop": {"r²SCAN+rVV10": -0.111, "PBEsol": -0.06, "RPBE": -0.083}, "energy at the step's foot, from the terrace": {"r²SCAN+rVV10": -0.455, "PBEsol": -0.497, "RPBE": -0.251}, "adsorption energy at the step's foot": {"r²SCAN+rVV10": -4.296, "PBEsol": -4.284, "RPBE": -3.111}}, "agreement_between_methods": ["The barrier for hopping along the step's foot spans 0.115 eV among these 3 methods, or 23% of their mean size.", "The adsorption energy at the step's foot spans 1.185 eV among these 3 methods, or 30% of their mean size.", "They agree on the sign of each energy that more than one of them gives."], "rates_per_second": {"about": "At 25, 100, 250 and 400 °C, for crossing one copy of that saddle from the site that its barrier counts from, by transition-state theory with no tunnelling or recrossing. Every method takes r²SCAN+rVV10's prefactors, which treat the adatom alone, on a held slab, as a quantum harmonic oscillator. The prefactors haven't been checked against measurements, and an error of 0.1 eV in a barrier changes a rate 49-fold at 25 °C and 5.6-fold at 400 °C.", "hopping on the terrace": {"prefactor": "1.4e12, 1.4e12, 1.4e12, 1.4e12 (from vibrations of 1.5, 1.6 and 3.7 THz at the site, and 1.8 and 3.7 THz across the saddle)", "note": "The barrier is under 3 kT from 400 °C in RPBE. The motion is then no longer by separate hops, and the rate is only a scale.", "r²SCAN+rVV10": "9.4e8, 4.0e9, 2.1e10, 5.4e10", "PBEsol": "6.9e8, 3.2e9, 1.8e10, 4.7e10", "RPBE": "4.6e9, 1.4e10, 5.3e10, 1.1e11", "fastest_over_slowest": "6.7, 4.6, 3, 2.3"}, "hopping along the step's foot": {"prefactor": "1.1e12, 1.1e12, 1.1e12, 1.1e12 (from vibrations of 1.4, 2.1 and 3.5 THz at the site, and 3.0 and 3.2 THz across the saddle)", "r²SCAN+rVV10": "1.7e3, 1.0e5, 1.1e7, 1.4e8", "PBEsol": "7.7e2, 5.3e4, 6.6e6, 9.6e7", "RPBE": "6.8e4, 1.9e6, 8.5e7, 7.0e8", "fastest_over_slowest": "88, 36, 13, 7.3"}, "descending by a hop": {"prefactor": "6.6e11, 6.6e11, 6.6e11, 6.6e11 (from vibrations of 0.9, 1.7 and 3.7 THz at the site, and 2.2 and 3.7 THz across the saddle)", "note": "The barrier is under 3 kT from 100 °C in r²SCAN+rVV10, and from 400 °C in PBEsol and RPBE. The motion is then no longer by separate hops, and the rate is only a scale.", "r²SCAN+rVV10": "2.2e10, 4.4e10, 9.6e10, 1.5e11", "PBEsol": "2.7e9, 8.3e9, 2.9e10, 5.8e10", "RPBE": "2.4e9, 7.5e9, 2.7e10, 5.5e10", "fastest_over_slowest": "9.2, 5.9, 3.5, 2.7"}}, "sites_and_saddles_in_r²SCAN+rVV10": {"terrace site": {"nearest_neighbours_A": "1 Re at 2.67, 2 Re at 2.71", "distance_beyond_the_edge's_row_A": -3.86, "height_over_the_edge's_row_A": 2.25, "most_displaced_atom_of_the_slab": "Re, by 0.08 Å", "adatom's_Bader_charge_e": -0.36, "adatom's_Hirshfeld_moment_muB": 0.0, "change_in_the_work_function_eV": -0.19, "atoms_around_the_adatom_A": "Au 0.00 0.00 0.00; Re 0.00 2.05 -1.71; Re 1.40 -0.29 -2.30; Re -1.41 -0.29 -2.29; Re 0.00 -2.60 -2.85; Re 2.76 2.03 -1.78; Re -2.76 2.03 -1.78"}, "saddle on the terrace": {"energy_over_the_terrace_site_eV": 0.187, "nearest_neighbours_A": "1 Re at 2.63, 1 Re at 2.66", "distance_beyond_the_edge's_row_A": -3.42, "height_over_the_edge's_row_A": 2.32, "most_displaced_atom_of_the_slab": "Re, by 0.07 Å", "adatom's_Bader_charge_e": -0.34, "adatom's_Hirshfeld_moment_muB": 0.0, "change_in_the_work_function_eV": -0.17, "adatom's_rough_share_of_the_motion_along_the_path": 0.97, "atoms_around_the_adatom_A": "Au 0.00 0.00 0.00; Re 0.80 1.64 -1.89; Re -0.62 -0.70 -2.48; Re -1.97 1.60 -1.91; Re 2.15 -0.68 -2.47; Re -0.60 3.87 -1.48; Re -3.36 -0.68 -2.50"}, "site at the brink": {"energy_over_the_terrace_site_eV": -0.011, "nearest_neighbours_A": "2 Re at 2.68, 1 Re at 2.85", "distance_beyond_the_edge's_row_A": -0.44, "height_over_the_edge's_row_A": 2.27, "most_displaced_atom_of_the_slab": "Re, by 0.07 Å", "adatom's_Bader_charge_e": -0.39, "adatom's_Hirshfeld_moment_muB": 0.0, "change_in_the_work_function_eV": -0.11, "atoms_around_the_adatom_A": "Au 0.00 0.00 0.00; Re 1.43 0.92 -2.08; Re -1.43 0.92 -2.08; Re 0.00 -1.31 -2.54; Re 2.76 -1.31 -2.59; Re -2.76 -1.31 -2.59"}, "saddle of the descent by a hop": {"energy_over_the_terrace_site_eV": 0.076, "nearest_neighbours_A": "2 Re at 2.60", "distance_beyond_the_edge's_row_A": 1.75, "height_over_the_edge's_row_A": 1.33, "most_displaced_atom_of_the_slab": "Re, by 0.09 Å", "adatom's_Bader_charge_e": -0.4, "adatom's_Hirshfeld_moment_muB": 0.0, "change_in_the_work_function_eV": -0.04, "adatom's_rough_share_of_the_motion_along_the_path": 0.99, "atoms_around_the_adatom_A": "Au 0.00 0.00 0.00; Re -1.45 -1.38 -1.66; Re 1.45 -1.38 -1.66; Re 0.00 0.01 -3.41; Re -1.38 2.33 -3.07; Re 1.38 2.33 -3.07"}, "site at the step's foot": {"energy_over_the_terrace_site_eV": -0.455, "nearest_neighbours_A": "1 Re at 2.70, 2 Re at 2.82, 2 Re at 2.84", "distance_beyond_the_edge's_row_A": 2.48, "height_over_the_edge's_row_A": 0.17, "most_displaced_atom_of_the_slab": "Re, by 0.08 Å", "adatom's_Bader_charge_e": -0.44, "adatom's_Hirshfeld_moment_muB": 0.0, "change_in_the_work_function_eV": -0.03, "atoms_around_the_adatom_A": "Au 0.00 0.00 0.00; Re 0.00 -1.00 -2.51; Re 1.40 -2.34 -0.72; Re -1.40 -2.34 -0.72; Re 1.38 1.37 -2.06; Re -1.38 1.37 -2.06; Re 2.76 -0.98 -2.45; Re -2.76 -0.98 -2.45; Re 0.00 3.68 -1.57"}, "saddle along the step's foot": {"energy_over_the_terrace_site_eV": 0.065, "nearest_neighbours_A": "1 Re at 2.62, 1 Re at 2.63, 2 Re at 3.03", "distance_beyond_the_edge's_row_A": 2.5, "height_over_the_edge's_row_A": 0.28, "most_displaced_atom_of_the_slab": "Re, by 0.11 Å", "adatom's_Bader_charge_e": -0.37, "adatom's_Hirshfeld_moment_muB": 0.0, "change_in_the_work_function_eV": -0.03, "adatom's_rough_share_of_the_motion_along_the_path": 0.97, "atoms_around_the_adatom_A": "Au 0.00 0.00 0.00; Re 0.00 -2.48 -0.83; Re 0.00 1.39 -2.23; Re -1.37 -0.97 -2.52; Re 1.37 -0.97 -2.52; Re 2.76 -2.38 -0.82; Re -2.77 -2.38 -0.82; Re -2.75 1.37 -2.22; Re 2.75 1.37 -2.22"}}, "clean_surface": {"work_function_eV": {"r²SCAN+rVV10": 4.77, "PBEsol": 4.76, "RPBE": 4.51}}, "free_atom": {"moment_muB": {"r²SCAN+rVV10": 1.0, "PBEsol": 1.0, "RPBE": 1.0}}, "run_times": ["r²SCAN+rVV10 relaxation of a bulk metal in the DFT code (2 atoms): 15 s on 8 vCPUs (AMD EPYC).", "r²SCAN+rVV10 relaxation of a clean slab (108 atoms): 2,513 s on 16 vCPUs (AMD EPYC 9755).", "search for sites and paths on the learned potential PET-MAD-S v1.6.0 (109 atoms): 811 s on 8 vCPUs (AMD EPYC).", "r²SCAN+rVV10 single points that steer the search in the DFT code, 5 runs (109 atoms): 21 to 31 s each on one H100.", "search for sites and paths on the learned potential PET-MAD-S v1.6.0, corrected to the DFT points so far, 4 runs (109 atoms): 244 to 608 s each on 8 vCPUs (AMD EPYC, Intel Xeon).", "r²SCAN+rVV10 points that settle a minimum, and its search for lower states, in the DFT code, 4 runs (109 atoms): 63 to 102 s each on one H100.", "r²SCAN+rVV10 points that settle a saddle, and its search for lower states, in the DFT code, 4 runs (109 atoms): 65 to 81 s each on one H100.", "r²SCAN+rVV10 single point of a clean slab, with the search for lower states, in the DFT code (108 atoms): 2,092 s on 16 vCPUs (AMD EPYC 9755).", "r²SCAN+rVV10 states of a free atom in the DFT code (1 atoms): 21 s on 8 vCPUs (AMD EPYC).", "r²SCAN+rVV10 single points for the adatom's vibrations in the DFT code, 6 runs (109 atoms): 33 to 42 s each on one H100.", "PBEsol relaxation of a bulk metal in the DFT code (2 atoms): 9 s on 8 vCPUs (AMD EPYC).", "PBEsol relaxation of a clean slab, 2 runs (108 atoms): 116 to 790 s each on 16 vCPUs (AMD EPYC, AMD EPYC 9755).", "PBEsol single point of a clean slab, with the search for lower states, in the DFT code (108 atoms): 512 s on 16 vCPUs (AMD EPYC).", "PBEsol states of a free atom in the DFT code (1 atoms): 10 s on 8 vCPUs (AMD EPYC).", "PBEsol points that settle a minimum, and its search for lower states, in the DFT code, 3 runs (109 atoms): 39 to 56 s each on one H100.", "PBEsol points that settle a saddle, and its search for lower states, in the DFT code, 4 runs (109 atoms): 42 to 50 s each on one H100.", "RPBE relaxation of a bulk metal in the DFT code (2 atoms): 8 s on 8 vCPUs (AMD EPYC).", "RPBE relaxation of a clean slab, 2 runs (108 atoms): 121 to 845 s each on 16 vCPUs (AMD EPYC, AMD EPYC 9755).", "RPBE single point of a clean slab, with the search for lower states, in the DFT code (108 atoms): 647 s on 16 vCPUs (AMD EPYC).", "RPBE states of a free atom in the DFT code (1 atoms): 9 s on 8 vCPUs (AMD EPYC).", "RPBE points that settle a minimum, and its search for lower states, in the DFT code, 3 runs (109 atoms): 45 to 57 s each on one H100.", "RPBE points that settle a saddle, and its search for lower states, in the DFT code, 4 runs (109 atoms): 44 to 68 s each on one H100."]}